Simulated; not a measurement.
{"material": "amorphous Zr₂Al₂O₇", "defect": "Nb in place of Al", "method": "These results are calculated by density functional theory, in the hybrid HSE06 unless a key names another functional. The film is modelled by 6 periodic cells, with no surface, which were chosen from 8 for a low energy and a wide gap. First the learned potential PET-MAD-S 1.6 quenched them from the melt at about 60 K/ps, with springs to keep hot anions from pairing. r²SCAN then aged each by keeping whichever of over 100 local disturbances lowered it, and r²SCAN+rVV10 relaxed it to zero stress. Plain r²SCAN then relaxed its atoms once more. Each site is a random Al atom of a cell. The film only relaxes about the defect, and isn't melted or annealed with it, so an impurity that was there during growth may be bonded otherwise. Our plane-wave PAW DFT code relaxed each charge at fixed volume and spin, first in r²SCAN (500 eV) from distorted starts and from the neighbouring charges' structures, and then in HSE06 (450 eV) from the best of those, at Γ. Spin–orbit coupling and zero-point motion are left out. Charged cells have Kumagai and Oba's correction, and vertical levels that of Gake et al., both in our own code, with the film's dielectric constants from perturbation theory in r²SCAN, at Γ in one to three of its cells. A carrier that is trapped away from the defect gets a point charge of its own, even in a neutral cell. With a distant carrier the correction is rough, and can be off by more than the error stated below.", "known_error": "In our tests, mostly on vacancies, H and main-group guests in oxides and nitrides, a site's thermodynamic level in HSE06 moved by 0.05 eV in VASP at the same structures (root mean square), by 0.2 in a cell four times as large, and by 0.2 with 60% more starts, which moved a mean of six sites by 0.1. Most hardly moved, and a few by 1 eV or more. Those starts moved HSE06's vertical levels by 0.4 eV, and formation energies in both HSE06 and r²SCAN by 0.2, apart from two sites in Si₃N₄. Where we compared them, HSE06's gaps of such cells lay from about 1.5 eV under measured ones (SiO₂ and AlN) to about 1 over (Nb₂O₅), so whether a level near an edge is in a real film's gap isn't settled.", "check_against_measurements": "In HSE06, eleven vertical levels in amorphous oxides were 0.9 eV from measured absorption, photoemission and detrapping energies (root mean square), which misses our bar of 0.6, though an absorption also has the attraction that these leave out. The error in a change was 1.2 eV, against 2.1 for predicting none. HSE06's thermodynamic levels in two silicate glasses failed against redox potentials in melts: under 80% of pairs were in order, and changes were worse than predicting none. A melt compensates each charge and these cells don't, and the errors follow the defect's charge, by about 1 eV for each unit.", "definitions": "A level is the Fermi level at which two relaxed charges are equal in energy, whatever barrier lies between them. A vertical level keeps the atoms of its first charge, and has no attraction between electron and hole. Each method's edges are its own highest filled and lowest empty levels of the same cell with nothing added. They can be tail states, and they and the film's own traps can lie on the miscoordinated atoms that a fast quench leaves. U is the level at which a charge gains an electron less that at which it loses one. It is given only at sites where every carrier is on or beside the defect, and the spin on the Nb changes in both steps with no bond between anions made or broken, so its mean needn't be the difference of the mean levels. A carrier counts as spread if under about half of it lies in a sphere of 15 atoms' volume. So small a cell can't hold a shallow, hydrogen-like state. A state with no unpaired electron is spin-restricted. Each method has its own state of each charge, which is the lowest that it found, except that one with a spread carrier has to be 0.7 eV lower to count, and one with a carrier trapped elsewhere 0.5 eV. Charges that weren't tried can be lower, as the film itself can trap further carriers. A bond is any contact within 0.45 Å of the covalent radii's sum that no third atom bridges at over 80°. But two cations, or two anions, that have two N or O neighbours in common count as bonded only if they share a filled orbital near the gap. Formation energies have the Fermi level at the method's own valence edge, and exchange atoms with bcc Nb and fcc Al. They leave out what the glass itself gained, where undoing the defect shows a gain. If the Nb held all the change, its formal valence would be the charge plus 3.", "charges_tried": ["+2", "+1", "0", "−1"], "sites": 6, "levels": [{"charges": "+2/+1", "above_valence_edge_in_hse06_ev": {"mean": 3.34, "standard_deviation": 0.31, "sites": 6}, "below_conduction_edge_in_hse06_ev": {"mean": 1.93, "standard_deviation": 0.18, "sites": 6}, "above_valence_edge_by_site_in_hse06_ev": [3.57, 3.8, 2.92, 3.3, 3.13, 3.35], "above_valence_edge_in_r2scan_ev": {"mean": 2.61, "standard_deviation": 0.28, "sites": 6}}, {"charges": "+1/0", "above_valence_edge_in_hse06_ev": {"mean": 4.13, "standard_deviation": 0.34, "sites": 6}, "below_conduction_edge_in_hse06_ev": {"mean": 1.14, "standard_deviation": 0.19, "sites": 6}, "above_valence_edge_by_site_in_hse06_ev": [4.41, 4.63, 3.73, 4.06, 3.85, 4.1], "above_valence_edge_where_all_carriers_are_on_or_beside_the_defect_in_hse06_ev": {"mean": 4.03, "standard_deviation": 0.26, "sites": 5}, "above_valence_edge_in_r2scan_ev": {"mean": 3.3, "standard_deviation": 0.27, "sites": 6}, "notes_on_hse06": ["At 1 of the 6 sites a carrier lies mainly on the film's atoms beyond the defect's first neighbours at charge 0, in a trap that the film has anyway or that the defect made."]}, {"charges": "0/−1", "above_valence_edge_in_hse06_ev": {"mean": 4.5, "standard_deviation": 0.35, "sites": 6}, "below_conduction_edge_in_hse06_ev": {"mean": 0.77, "standard_deviation": 0.36, "sites": 6}, "above_valence_edge_by_site_in_hse06_ev": [4.67, 4.01, 4.38, 4.67, 4.27, 4.99], "above_valence_edge_where_all_carriers_are_on_or_beside_the_defect_in_hse06_ev": {"mean": 4.59, "standard_deviation": 0.28, "sites": 5}, "above_valence_edge_in_r2scan_ev": {"mean": 3.62, "standard_deviation": 0.29, "sites": 6}, "notes_on_hse06": ["At 1 of the 6 sites a carrier lies mainly on the film's atoms beyond the defect's first neighbours at charge 0, in a trap that the film has anyway or that the defect made."]}, {"charges": "+1/−1", "above_valence_edge_in_hse06_ev": {"mean": 4.31, "standard_deviation": 0.22, "sites": 6}, "below_conduction_edge_in_hse06_ev": {"mean": 0.96, "standard_deviation": 0.11, "sites": 6}, "above_valence_edge_by_site_in_hse06_ev": [4.54, 4.32, 4.05, 4.36, 4.06, 4.55], "above_valence_edge_in_r2scan_ev": {"mean": 3.46, "standard_deviation": 0.18, "sites": 6}}], "vertical_levels": [{"from_charge": "+2", "to_charge": "+1", "above_valence_edge_in_hse06_ev": {"mean": 4.46, "standard_deviation": 0.29, "sites": 6}, "below_conduction_edge_in_hse06_ev": {"mean": 0.81, "standard_deviation": 0.2, "sites": 6}, "above_valence_edge_by_site_in_hse06_ev": [4.65, 4.91, 4.08, 4.47, 4.27, 4.39]}, {"from_charge": "+1", "to_charge": "+2", "above_valence_edge_in_hse06_ev": {"mean": 2.11, "standard_deviation": 0.29, "sites": 6}, "below_conduction_edge_in_hse06_ev": {"mean": 3.16, "standard_deviation": 0.09, "sites": 6}, "above_valence_edge_by_site_in_hse06_ev": [2.45, 2.35, 1.73, 2.07, 1.82, 2.26]}, {"from_charge": "+1", "to_charge": "0", "above_valence_edge_in_hse06_ev": {"mean": 4.99, "standard_deviation": 0.16, "sites": 4}, "below_conduction_edge_in_hse06_ev": {"mean": 0.17, "standard_deviation": 0.2, "sites": 4}, "above_valence_edge_by_site_in_hse06_ev": [null, null, 4.75, 5.1, 5.05, 5.08], "notes_on_hse06": ["At 2 of the 6 sites there is no value, as a carrier lay away from the defect, the orbital nearest the gap wasn't the defect's, the changed state wasn't found on it, or a calculation failed. The mean leaves such sites out.", "At 1 of the 6 sites it lies within the conduction band."]}, {"from_charge": "0", "to_charge": "+1", "above_valence_edge_in_hse06_ev": {"mean": 2.91, "standard_deviation": 0.29, "sites": 5}, "below_conduction_edge_in_hse06_ev": {"mean": 2.33, "standard_deviation": 0.09, "sites": 5}, "above_valence_edge_by_site_in_hse06_ev": [3.35, null, 2.63, 2.86, 2.69, 3.04], "notes_on_hse06": ["At 1 of the 6 sites there is no value, as a carrier lay away from the defect, the orbital nearest the gap wasn't the defect's, the changed state wasn't found on it, or a calculation failed. The mean leaves such sites out."]}, {"from_charge": "−1", "to_charge": "0", "above_valence_edge_in_hse06_ev": {"mean": 3.39, "standard_deviation": 0.3, "sites": 5}, "below_conduction_edge_in_hse06_ev": {"mean": 1.94, "standard_deviation": 0.28, "sites": 5}, "above_valence_edge_by_site_in_hse06_ev": [3.41, 3.27, 3.35, 3.05, null, 3.87], "notes_on_hse06": ["At 1 of the 6 sites there is no value, as a carrier lay away from the defect, the orbital nearest the gap wasn't the defect's, the changed state wasn't found on it, or a calculation failed. The mean leaves such sites out."]}], "u_by_charge_in_hse06_ev": {"+1": {"mean": 0.77, "standard_deviation": 0.05, "sites": 5}, "0": {"mean": 0.57, "standard_deviation": 0.24, "sites": 5}}, "states_in_hse06": [{"charge": "+2", "sites_where_it_is_the_lowest_of_the_charges_tried_somewhere_in_the_gap": 6, "sites_by_unpaired_electrons": {"0": 6}, "bonds_of_the_added_Nb": {"O": {"mean_number": 5.8, "mean_length_angstrom": 1.98}}, "formation_energy_in_r2scan_ev": {"mean": -2.64, "standard_deviation": 0.49, "sites": 6}}, {"charge": "+1", "sites_by_where_its_carriers_lie": {"on or beside the defect": 6}, "sites_where_it_is_the_lowest_of_the_charges_tried_somewhere_in_the_gap": 6, "sites_by_unpaired_electrons": {"1": 6}, "sites_by_element_with_most_spin": {"Nb": 6}, "spin_on_the_added_Nb_where_the_state_has_unpaired_electrons": {"mean": 0.7, "standard_deviation": 0.07, "sites": 6}, "bonds_of_the_added_Nb": {"O": {"mean_number": 5.7, "mean_length_angstrom": 2.04}}, "formation_energy_in_r2scan_ev": {"mean": -0.03, "standard_deviation": 0.29, "sites": 6}}, {"charge": "0", "sites_by_where_its_carriers_lie": {"on or beside the defect": 5, "some trapped elsewhere in the film": 1}, "sites_where_it_is_the_lowest_of_the_charges_tried_somewhere_in_the_gap": 5, "sites_by_unpaired_electrons": {"2": 4, "0": 2}, "sites_by_element_with_most_spin": {"Nb": 4}, "the_guests_spin_and_bonds_are_of": "the 5 of these sites with no carrier elsewhere", "spin_on_the_added_Nb_where_the_state_has_unpaired_electrons": {"mean": 1.42, "standard_deviation": 0.02, "sites": 3}, "bonds_of_the_added_Nb": {"O": {"mean_number": 5.6, "mean_length_angstrom": 2.09}, "Zr": {"mean_number": 0.2, "mean_length_angstrom": 2.79}}, "formation_energy_in_r2scan_ev": {"mean": 3.27, "standard_deviation": 0.3, "sites": 6}}, {"charge": "−1", "sites_by_where_its_carriers_lie": {"on or beside the defect": 6}, "sites_where_it_is_the_lowest_of_the_charges_tried_somewhere_in_the_gap": 6, "sites_by_unpaired_electrons": {"1": 6}, "sites_by_element_with_most_spin": {"Nb": 5, "Zr": 1}, "spin_on_the_added_Nb_where_the_state_has_unpaired_electrons": {"mean": 0.65, "standard_deviation": 0.24, "sites": 6}, "bonds_of_the_added_Nb": {"O": {"mean_number": 5.5, "mean_length_angstrom": 2.12}, "Zr": {"mean_number": 0.2, "mean_length_angstrom": 2.76}, "Al": {"mean_number": 0.2, "mean_length_angstrom": 2.75}}, "formation_energy_in_r2scan_ev": {"mean": 6.89, "standard_deviation": 0.29, "sites": 6}}], "film": {"cells": 6, "atoms_in_a_cell": {"Al": 20, "O": 70, "Zr": 20}, "atoms_of_all_its_cells_by_number_of_bonds_in_r2scan": {"Al": {"4": 47, "5": 56, "6": 17}, "O": {"2": 7, "3": 295, "4": 111, "5": 7}, "Zr": {"5": 6, "6": 38, "7": 58, "8": 18}}, "density_in_r2scan_rvv10_g_per_cm3": 4.6, "static_dielectric_constant_in_r2scan": 15.85, "electronic_dielectric_constant_in_r2scan": 3.96, "gap_in_hse06_ev": 5.27, "gap_in_r2scan_ev": 4.08, "cells_found_to_trap_one_hole_stably_with_nothing_added_in_hse06": "6 of 6", "level_of_that_hole_above_valence_edge_in_hse06_ev": {"mean": 0.92, "standard_deviation": 0.11, "sites": 6}, "cells_found_to_trap_one_electron_stably_with_nothing_added_in_hse06": "6 of 6", "level_of_that_electron_above_valence_edge_in_hse06_ev": {"mean": 4.69, "standard_deviation": 0.18, "sites": 6}}, "run_times": ["a batch of r²SCAN relaxations in our DFT code, 106 runs (110 atoms): 10 to 573 s each on 16 vCPUs (AMD EPYC, Intel Xeon).", "a batch of HSE06 relaxations in our DFT code, 38 runs (110 atoms): 37 to 742 s each on 16 vCPUs (AMD EPYC).", "a batch of HSE06 single points in our DFT code, 6 runs (110 atoms): 152 to 468 s each on 16 vCPUs (AMD EPYC)."]}